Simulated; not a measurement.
{"formula": "Mg5In2", "space_group": "Ibam", "property": "Bader charges", "method": {"name": "r²SCAN, with Bader's analysis of the density", "program": "our DFT code", "known_error": "In our tests on over 100 crystals, our DFT code's and VASP's mean charges of an element differed by 0.01 e in the median, and by about 0.3 e at most, in perchlorates, where our DFT code's match a calculation with all the electrons."}, "notes": ["A Bader charge is not an oxidation state: in a salt it's usually smaller, and in an alloy it also counts how the atoms share the space.", "Our own script averages the atoms' charges, and gives any maximum of the density on a bond between two like atoms of a non-metal or metalloid to those atoms.", "Electrons between the atoms, as in an electride, count as an atom's unless the density has a maximum there."], "values": {"mean_charges_e": {"Mg": 1.36, "In": -3.39}, "mean_basin_volumes_Å3": {"Mg": 9.2, "In": 57.0}}, "structure": {"cell": {"a": 7.311, "b": 14.091, "c": 6.216}, "sites": [["Mg", "4a", 0, 0, 0.25], ["Mg", "8g", 0, 0.2327, 0.25], ["Mg", "8j", 0.1642, 0.4115, 0], ["In", "8j", 0.2326, 0.622, 0]], "relaxed_in": "r²SCAN", "starting_structure": "a calculated one from the Materials Project"}, "ground_state": {"method": "r²SCAN", "program": "our DFT code", "energy_above_hull_meV_per_atom": 0, "magnetic_order": "none"}, "run_times": {"this_property": ["Our DFT code, r²SCAN single point with Bader charges (14 atoms, 300 k-points): 13 s on 16 vCPUs (AMD EPYC)."]}}